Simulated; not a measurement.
{"material": "amorphous SiO₂/largely crystalline HfO₂ with an oxide layer of 75% Zr and 25% Ge", "family": "dipole layers between amorphous silica and largely crystalline hafnia", "design": {"dopant": "Zr", "codopant": "Ge", "share": 25}, "added_cations_1e14_per_cm2": {"Ge": 1.81, "Zr": 5.44}, "method": "Learned potentials made this structure. NEP89 quenched the two films, and PET-MAD relaxed them, and then, with every mass set to 25 u, melted the middle of the stack at 5000 K, held it at 3200 K for 4.5 ps, cooled it to 1400 K in 9 ps and then to 100 K, and relaxed it. r²SCAN at 500 eV (PAW, Γ point, dipole correction) then relaxed it for up to 12 steps, towards 0.12 eV/Å. Atoms tagged 0 stayed where the potentials put them, and those tagged 2 moved as one body. The undoped stacks' and crystalline oxides' values were calculated beforehand in the DFT code, with the same PAW files. A threshold shift is the vacuum step of a blank, which is the same stack with a layer of HfO₂, less this stack's.", "check_against_measurements": "This method missed its check: for six elements, differences between mean shifts were 0.32 V off, where 0.25 was allowed and predicting no change gives 0.44. That supports a large change's direction, and not its size. The other quantities are unchecked. No measured shift was compared for Ge. No measured shift was compared for Zr.", "limits": "There is no silicon channel, gate metal or fixed charge, and the layer was put at the interface by hand. The potentials have no explicit long-range electrostatics. PET-MAD's energies favour large dipoles more than r²SCAN's do, so it probably exaggerates differences between layers. The slab's free faces can set its gap. The melt's height is fixed by an assumed volume for each oxide, which the added thickness mostly repeats.", "note": "This is one small glass. Its step scatters from glass to glass by 0.6 to 1.2 V, depending on the layer, so only the mean of many is a prediction. A state's shares are as the DFT code divides it among the atoms, and another division would give other shares.", "zero_of_the_shifts": "The blank only adds HfO₂ to HfO₂, which should shift nothing, yet its vacuum step lies 0.26 ± 0.05 V from that of the stack with no layer, for an unknown cause. So the zero of these shifts is unsure by about that much, and those from the blank were mostly more negative than the measured ones. This layer's mean shift is negative from the blank and positive from the stack with no layer, so the calculation doesn't show which way it moves a threshold.", "threshold_shift_of_all_cells_V": {"mean": -0.097, "standard_error": 0.07, "cells": 127, "mean_from_the_stack_with_no_layer": 0.168}, "r2SCAN": {"vacuum_step_hafnia_less_silica_eV": -1.475, "slab_gap_eV": 4.044, "highest_filled_state_shares": {"O": 0.95, "Si": 0.01, "Hf": 0.02, "Zr": 0.02, "Ge": 0.01}, "lowest_empty_state_shares": {"O": 0.36, "Si": 0.02, "Hf": 0.06, "Zr": 0.56, "Ge": 0.01}, "threshold_shift_V": -0.379, "largest_force_left_eV_per_angstrom": 0.102, "dopants": {"Ge": {"effective_coordination_number": 4.81, "oxygen_bond_angstrom": 1.831, "share_of_its_oxygens_on_Si": 0.3, "share_of_its_oxygens_on_Hf": 0.8}, "Zr": {"effective_coordination_number": 5.09, "oxygen_bond_angstrom": 2.061, "share_of_its_oxygens_on_Si": 0.42, "share_of_its_oxygens_on_Hf": 0.54}}, "Si_O_Si_bridges": 41, "oxygens_on_one_Si": 15, "O_O_bonds": 0}, "structure_from_the_learned_potentials": {"cell_angstrom": [10.5, 10.5, 29.0], "elements": "O O O O O O O O O O Si O O Si O Si O Si Si Si O O Si O Si Si O O O O O O O O O Si Si Si Si O O O O Si Si Si Si O O O O O O Si O Si Si Si O Si Si O O O Si O O O O O O O Hf O O Hf O O O Hf Hf O Hf O Hf Hf Hf Hf O Hf O O Hf O O O Hf Hf Hf O O O O O O O O O O O O Hf Hf O Hf Hf O O O Hf O O Hf O O O O O Hf O O O O O O Hf O O Hf O O O O Hf O O Zr O O O Zr O Zr Zr O O Ge Zr O O O O Zr O Ge O O O", "tags": "000000101001100110010111001110000001011111110011010100101011101010111111111211222211112211212122112222211112221211221211111121212122122122112222111111111111111111111111", "positions_angstrom": [[5.554, 1.892, 6.2], [6.562, 4.452, 5.692], [10.26, 9.547, 7.638], [0.335, 1.472, 8.756], [4.855, 10.169, 7.565], [3.696, 0.195, 5.224], [10.134, 4.483, 11.543], [0.95, 10.071, 5.311], [1.385, 7.35, 15.453], [6.982, 8.707, 7.666], [5.445, 3.518, 6.494], [1.053, 8.54, 12.546], [4.384, 1.034, 11.69], [2.313, 3.588, 6.128], [0.058, 5.784, 7.903], [3.452, 7.249, 9.485], [3.136, 8.181, 13.864], [0.138, 5.9, 6.289], [1.889, 1.726, 8.36], [6.771, 3.918, 16.354], [4.656, 7.613, 8.47], [2.283, 6.862, 8.435], [1.486, 8.493, 14.179], [8.215, 3.95, 9.583], [2.177, 0.62, 5.684], [10.296, 10.442, 8.966], [8.443, 10.313, 16.113], [5.564, 9.453, 12.584], [8.986, 2.186, 11.371], [8.821, 9.131, 5.607], [3.919, 3.954, 6.037], [5.776, 3.847, 8.084], [0.394, 7.495, 5.939], [2.238, 0.575, 7.293], [6.264, 9.827, 5.424], [5.55, 10.389, 11.297], [7.304, 8.705, 6.052], [3.041, 1.818, 11.119], [1.005, 6.131, 9.123], [3.123, 9.452, 17.704], [8.782, 0.208, 9.51], [6.157, 5.213, 10.283], [2.85, 8.395, 10.492], [2.641, 4.876, 10.973], [7.601, 5.665, 6.134], [6.919, 4.729, 8.888], [8.378, 0.732, 10.993], [5.64, 6.289, 12.745], [7.612, 5.646, 7.757], [3.72, 5.965, 10.453], [9.173, 5.46, 5.688], [8.782, 10.074, 12.03], [2.057, 3.175, 7.676], [10.387, 9.056, 6.095], [0.653, 9.741, 10.144], [5.102, 0.3, 6.08], [6.175, 4.971, 11.957], [5.566, 8.991, 8.43], [1.533, 4.759, 9.795], [1.255, 8.466, 10.945], [8.743, 3.775, 11.128], [7.103, 7.134, 5.598], [1.924, 5.468, 12.298], [1.957, 2.213, 5.262], [0.501, 4.885, 12.848], [1.336, 4.87, 5.778], [5.555, 9.513, 9.951], [7.728, 4.516, 12.155], [3.252, 3.416, 11.256], [0.493, 7.148, 10.296], [2.923, 1.487, 9.56], [6.772, 0.935, 11.132], [3.163, 0.276, 19.659], [6.165, 4.364, 17.824], [8.314, 6.757, 20.173], [1.409, 7.17, 22.244], [10.459, 7.021, 18.174], [8.48, 4.403, 19.189], [8.408, 5.805, 23.719], [10.159, 4.505, 23.348], [4.911, 1.921, 22.246], [4.911, 5.802, 23.716], [10.068, 5.811, 19.634], [0.328, 9.839, 17.864], [1.276, 3.287, 17.681], [7.188, 7.043, 16.03], [6.657, 9.754, 23.346], [6.661, 4.509, 23.346], [5.172, 7.712, 15.955], [6.723, 0.099, 19.64], [6.657, 8.282, 21.954], [1.074, 4.436, 19.362], [1.408, 1.92, 22.248], [1.467, 6.856, 20.17], [1.407, 8.61, 23.769], [8.407, 0.552, 23.723], [4.886, 8.174, 18.13], [10.263, 0.344, 19.623], [10.157, 9.756, 23.346], [3.16, 3.031, 21.962], [10.159, 3.032, 21.96], [8.406, 8.611, 23.766], [4.912, 3.362, 23.773], [4.873, 4.396, 19.989], [8.504, 9.806, 19.607], [4.951, 6.905, 19.983], [5.016, 0.141, 15.436], [4.905, 0.552, 23.718], [10.159, 8.281, 21.956], [3.159, 8.283, 21.956], [7.048, 0.973, 14.176], [8.408, 7.17, 22.241], [3.077, 5.491, 19.618], [3.377, 1.809, 14.389], [4.908, 7.17, 22.242], [3.16, 4.505, 23.348], [1.518, 1.599, 19.987], [1.409, 5.801, 23.717], [6.633, 7.024, 18.02], [6.63, 5.708, 19.587], [0.638, 4.682, 16.491], [3.598, 1.452, 17.913], [1.502, 8.172, 18.485], [6.229, 9.806, 17.712], [8.41, 3.362, 23.773], [8.442, 1.778, 20.103], [10.156, 5.753, 21.761], [4.87, 9.545, 19.758], [8.409, 1.919, 22.248], [4.848, 1.635, 20.142], [1.408, 3.359, 23.776], [3.151, 0.504, 21.762], [9.075, 6.658, 16.152], [3.159, 5.754, 21.762], [10.154, 0.503, 21.763], [4.847, 2.968, 18.612], [4.908, 8.61, 23.77], [6.656, 0.504, 21.762], [8.454, 9.874, 13.931], [1.802, 10.01, 14.944], [1.406, 0.551, 23.72], [6.66, 5.754, 21.759], [6.661, 3.032, 21.959], [3.157, 9.757, 23.347], [5.465, 3.645, 12.701], [1.515, 9.535, 19.988], [10.444, 0.026, 16.023], [6.746, 1.769, 18.3], [8.139, 3.08, 16.714], [1.795, 1.315, 11.979], [5.292, 2.003, 13.763], [7.236, 8.31, 14.424], [6.718, 0.753, 16.334], [1.316, 1.745, 13.851], [0.882, 3.587, 13.714], [6.827, 5.193, 15.417], [0.107, 6.134, 15.591], [3.233, 0.444, 16.164], [10.04, 2.009, 18.165], [3.167, 4.003, 18.074], [1.416, 1.678, 16.231], [5.75, 2.747, 15.782], [5.055, 7.924, 13.83], [10.19, 8.968, 14.63], [8.432, 2.748, 18.538], [3.15, 6.922, 18.196], [10.269, 5.883, 13.867], [9.994, 1.027, 14.269]]}, "structure_after_r2SCAN": {"cell_angstrom": [10.5, 10.5, 29.0], "elements": "O O O O O O O O O O Si O O Si O Si O Si Si Si O O Si O Si Si O O O O O O O O O Si Si Si Si O O O O Si Si Si Si O O O O O O Si O Si Si Si O Si Si O O O Si O O O O O O O Hf O O Hf O O O Hf Hf O Hf O Hf Hf Hf Hf O Hf O O Hf O O O Hf Hf Hf O O O O O O O O O O O O Hf Hf O Hf Hf O O O Hf O O Hf O O O O O Hf O O O O O O Hf O O Hf O O O O Hf O O Zr O O O Zr O Zr Zr O O Ge Zr O O O O Zr O Ge O O O", "tags": "000000101001100110010111001110000001011111110011010100101011101010111111111211222211112211212122112222211112221211221211111121212122122122112222111111111111111111111111", "positions_angstrom": [[5.554, 1.892, 6.2], [6.562, 4.452, 5.692], [10.26, 9.547, 7.638], [0.335, 1.472, 8.756], [4.855, 10.169, 7.565], [3.696, 0.195, 5.224], [10.171, 4.6, 11.628], [0.95, 10.071, 5.311], [1.509, 7.433, 15.666], [6.982, 8.707, 7.666], [5.445, 3.518, 6.494], [1.1, 8.505, 12.518], [4.45, 1.058, 11.565], [2.313, 3.588, 6.128], [0.058, 5.784, 7.903], [3.443, 7.245, 9.448], [3.146, 8.07, 13.849], [0.138, 5.9, 6.289], [1.889, 1.726, 8.36], [6.975, 3.758, 16.041], [4.656, 7.613, 8.47], [2.274, 6.858, 8.405], [1.493, 8.412, 14.178], [8.252, 4.01, 9.599], [2.177, 0.62, 5.684], [10.296, 10.442, 8.966], [8.592, 10.26, 15.935], [5.578, 9.532, 12.535], [9.044, 2.259, 11.349], [8.821, 9.131, 5.607], [3.919, 3.954, 6.037], [5.776, 3.847, 8.084], [0.394, 7.495, 5.939], [2.238, 0.575, 7.293], [6.264, 9.827, 5.424], [5.617, 10.418, 11.226], [7.304, 8.705, 6.052], [3.105, 1.828, 11.019], [1.01, 6.123, 9.114], [3.357, 9.34, 17.429], [8.774, 0.278, 9.46], [6.162, 5.219, 10.267], [2.855, 8.399, 10.448], [2.692, 4.862, 10.912], [7.601, 5.665, 6.134], [6.919, 4.729, 8.888], [8.431, 0.813, 10.953], [5.652, 6.296, 12.692], [7.612, 5.646, 7.757], [3.749, 5.954, 10.375], [9.173, 5.46, 5.688], [8.853, 10.101, 11.913], [2.057, 3.175, 7.676], [10.387, 9.056, 6.095], [0.639, 9.734, 10.142], [5.102, 0.3, 6.08], [6.211, 4.978, 11.925], [5.566, 8.991, 8.43], [1.535, 4.747, 9.784], [1.266, 8.457, 10.922], [8.811, 3.864, 11.142], [7.103, 7.134, 5.598], [2.055, 5.439, 12.269], [1.957, 2.213, 5.262], [0.646, 4.916, 12.895], [1.336, 4.87, 5.778], [5.656, 9.508, 9.932], [7.772, 4.591, 12.15], [3.332, 3.412, 11.163], [0.503, 7.142, 10.279], [2.996, 1.471, 9.477], [6.814, 1.006, 11.135], [3.406, 0.095, 19.307], [6.475, 4.234, 17.541], [8.627, 6.556, 19.807], [1.675, 7.018, 21.891], [10.841, 6.614, 17.726], [8.816, 4.174, 18.831], [8.675, 5.652, 23.367], [10.425, 4.353, 22.996], [5.177, 1.769, 21.894], [5.177, 5.649, 23.363], [10.358, 5.545, 19.316], [0.428, 9.525, 17.564], [1.641, 3.008, 17.607], [7.337, 6.837, 15.691], [6.923, 9.601, 22.993], [6.928, 4.356, 22.994], [5.318, 7.586, 15.753], [6.938, -0.055, 19.33], [6.924, 8.129, 21.601], [1.428, 4.236, 19.247], [1.674, 1.767, 21.895], [1.686, 6.741, 19.796], [1.674, 8.458, 23.416], [8.673, 0.4, 23.37], [5.133, 8.02, 17.851], [10.459, 0.09, 19.306], [10.423, 9.603, 22.994], [3.426, 2.878, 21.61], [10.425, 2.879, 21.608], [8.672, 8.458, 23.413], [5.178, 3.209, 23.42], [5.154, 4.241, 19.67], [8.703, 9.606, 19.338], [5.234, 6.746, 19.675], [5.173, -0.073, 15.135], [5.172, 0.4, 23.366], [10.425, 8.129, 21.604], [3.425, 8.13, 21.604], [7.226, 0.918, 13.999], [8.674, 7.017, 21.889], [3.352, 5.356, 19.302], [3.544, 1.696, 14.18], [5.174, 7.017, 21.889], [3.426, 4.353, 22.996], [1.736, 1.486, 19.52], [1.676, 5.648, 23.364], [6.859, 6.889, 17.704], [6.911, 5.562, 19.238], [0.859, 4.411, 16.474], [3.769, 1.367, 17.61], [1.761, 7.996, 18.032], [6.405, 9.68, 17.44], [8.676, 3.21, 23.42], [8.736, 1.606, 19.765], [10.422, 5.6, 21.408], [5.097, 9.388, 19.499], [8.675, 1.766, 21.896], [5.111, 1.48, 19.791], [1.674, 3.207, 23.423], [3.418, 0.351, 21.409], [9.132, 6.321, 16.012], [3.425, 5.602, 21.41], [10.421, 0.351, 21.41], [5.115, 2.838, 18.281], [5.175, 8.457, 23.417], [6.922, 0.351, 21.41], [8.651, 9.759, 13.803], [1.869, 9.976, 14.814], [1.672, 0.398, 23.368], [6.927, 5.601, 21.406], [6.928, 2.88, 21.606], [3.424, 9.604, 22.994], [5.537, 3.609, 12.606], [1.76, 9.39, 19.604], [10.566, 0.117, 15.942], [7.003, 1.624, 18.012], [8.34, 2.903, 16.347], [1.854, 1.298, 11.84], [5.447, 1.876, 13.511], [7.382, 8.228, 14.221], [6.849, 0.629, 16.058], [1.435, 1.703, 13.721], [0.964, 3.531, 13.642], [6.922, 4.996, 15.062], [0.338, 6.036, 15.84], [3.415, 0.326, 15.869], [10.196, 1.636, 17.731], [3.455, 3.907, 17.775], [1.63, 1.613, 16.012], [5.856, 2.598, 15.63], [5.074, 7.947, 13.737], [10.3, 8.853, 14.581], [8.675, 2.534, 18.16], [3.437, 6.774, 17.885], [10.7, 5.964, 14.014], [10.14, 0.925, 14.098]]}, "run_times": ["melt and quench of 2 cells with the learned potential PET-MAD, 64 runs (168 atoms): 2,061 to 4,903 s each on 4 vCPUs (AMD EPYC, Intel Xeon).", "r²SCAN relaxation, 128 runs (168 atoms): 101 to 600 s each on 16 vCPUs (AMD EPYC, Intel Xeon).", "HSE06 single point, 4 runs (168 atoms): 434 to 776 s each on 16 vCPUs (AMD EPYC, Intel Xeon)."]}